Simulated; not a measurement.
{"formula": "MoO3", "space_group": "Pc", "property": "piezoelectric response", "method": {"name": "r²SCAN+rVV10, from the Berry phases and stresses of strained cells, the Born charges and the vibrations at Γ, at 0 K, with the response to a field in r²SCAN", "program": "dft", "known_error": "In our tests of r²SCAN on three crystals like wurtzite, d₃₃ was 2 to 20% from the measured one, and a soft crystal's coefficients, or those whose electrons' and atoms' parts largely cancel, can be much further off."}, "notes": ["The coefficients are the independent ones of one domain, in Voigt's notation, with x along a and y in the plane of a and b. e is for a held strain, and d for a free crystal. Both change sign in the inverted crystal.", "The remaining notes are on the crystal's structure and ground state.", "The gap in r²SCAN+rVV10 is typically 20 to 30% too narrow, by our tests."], "caution": "The crystal's structure or ground state is in some doubt; see the notes after the results.", "structure": {"cell": {"a": 8.181, "b": 4.887, "c": 5.328, "beta": 108.12}, "sites": [["Mo", "2a", 0, 0.2286, 0], ["Mo", "2a", 0.5009, 0.2693, 0.7111], ["O", "2a", 0.1972, 0.0832, 0.0931], ["O", "2a", 0.3978, 0.507, 0.939], ["O", "2a", 0.5168, 0.0232, 1.016], ["O", "2a", 0.7051, 0.3889, 0.8134], ["O", "2a", 0.8939, 0.0226, 0.1845], ["O", "2a", 1.023, 0.4658, 0.7001]], "relaxed_in": "r²SCAN+rVV10", "starting_structure": "a calculated one from the Materials Project"}, "values": {"largest_longitudinal_e_C_per_m2": null, "largest_longitudinal_d_pC_per_N": null, "largest_shear_d_pC_per_N": null, "size_of_hydrostatic_d_pC_per_N": null, "largest_longitudinal_g_mV_m_per_N": null, "largest_thickness_coupling_k2_percent": null, "largest_shear_thickness_coupling_k2_percent": null, "largest_clamped_film_e31f_C_per_m2": null, "largest_harvesting_figure_GPa": null, "e_C_per_m2": null, "d_pC_per_N": null}, "ground_state": {"method": "r²SCAN+rVV10", "program": "dft", "energy_above_hull_meV_per_atom": 81, "magnetic_order": "none"}, "notes_on_the_results": {"notes": ["No reliable coefficients were found. With the atoms free, the lowest eigenvalue of the elastic constants, which counts a shear's constant twice, is −141.1 GPa, and still −127.4 GPa with the vibrations and strains stiffened by their likely error, so in this method the structure is mechanically unstable. The lowest eigenvalue belongs to a strain in the proportions ε₄ = 1, ε₆ = −0.2, with x along a and y in the plane of a and b. What the strained cells gave in r²SCAN+rVV10 follows. Those numbers are for a cell that is held in this shape, and don't count as results. Elastic constants, with the atoms free and no field: C₁₁ = 54.9, C₁₂ = −11.7, C₁₃ = 40.6, C₂₂ = 115, C₂₃ = 54.5, C₃₃ = 195, C₄₄ = −68.3, C₅₅ = 21.5, C₆₆ = −23.0, C₁₅ = −2.0, C₂₅ = −23.9, C₃₅ = −25.2 and C₄₆ = 10.3 GPa. Piezoelectric stress coefficients, with x along a and y in the plane of a and b: e₁₁ = 1.08, e₁₂ = −0.30, e₁₃ = −0.38, e₁₅ = 0.27, e₂₄ = 0.83, e₂₆ = 1.64, e₃₁ = −0.11, e₃₂ = 0.06, e₃₃ = 0.27 and e₃₅ = 0.68 C/m².", "The remaining notes are on the crystal's structure and ground state.", "The crystal's relaxation moved far from the starting structure.", "Started from a learned potential's guess instead, DFT relaxes the crystal into another form, with space group Pc and 12.95 Å³ per atom, which is 64 meV per atom lower.", "The crystal lies 81 meV per atom above another structure of this formula, in space group P2_1/c.", "Another structure of this formula, a measured one (COD 9014987) in space group Pnma, lies 57 meV per atom below the crystal."]}, "run_times": {"this_property": ["r²SCAN+rVV10 finite-difference Γ-point phonons with their ground state (16 atoms, 120 k-points): 8.1 min on 16 vCPUs (Intel Xeon).", "r²SCAN DFPT permittivity and Born charges with their ground state (16 atoms, 120 k-points, further k-points of its own for the field's response): 2.2 min on 16 vCPUs (Intel Xeon).", "r²SCAN+rVV10 single point with Berry-phase polarisation, 9 runs (16 atoms, 196 k-points): 16 to 34 s each on 16 vCPUs (Intel Xeon), summing to 3.5 min.", "Together these used 3.7 vCPU-hours."]}}